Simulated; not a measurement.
{"formula": "Ag2VO2(AsO4)", "space_group": "P-1", "property": "relaxed structure and formation energy", "method": {"name": "r²SCAN", "program": "dft", "known_error": "On oxides and halides in our tests, it missed measured formation enthalpies by 0.07 eV per atom and volumes by 1% on average. Its competing phases and elements may have used any of our builds. Put on one zero, their energies agreed within 0.13 meV per atom in nine of ten, but about one magnetic run in fifty ended in another state."}, "notes": ["The hull is built from a list of measured and predicted phases of these elements, in the same method. Most of those were relaxed by a learned potential and then loosely by DFT, which in a few left the potential's cell as it was.", "In our tests the cohesive energies of 22 transition metals missed by 0.4 eV per atom on average, and a compound carries its elements' errors in proportion.", "A label such as Ag1 counts that element's sites, in the structure's order.", "The formation energy is relative to fcc Ag, bcc V, black As (not its usual form) and O₂ molecules.", "Our list of phases has no other structure of this formula, so none was compared.", "r²SCAN puts Cu's and Ag's filled d levels too high, so such a compound's gap is typically 0.8 to 1.5 eV too narrow, and can close."], "caution": "Some of these results are doubtful; see the notes after them.", "values": {"formation_energy_eV_per_atom": -1.422, "energy_above_hull_meV_per_atom": 1, "cohesive_energy_eV_per_atom": 4.45, "band_gap_eV": 1.7, "gap_is_direct": false, "least_direct_gap_eV": 1.73, "density_g_per_cm3": 5.56, "volume_Å3_per_atom": 13.07, "magnetic_order": "none", "dimensions_of_bonding": 3, "is_polar": false, "nearest_neighbours_Å": {"V–O": 1.62, "As–O": 1.68, "Ag–O": 2.22}, "neighbours": {"Ag1": "6 O at 2.22 to 2.90 Å and 2 Ag at 3.06 and 3.13 Å", "Ag2": "5 O (2 at 2.22 to 2.23 and 3 at 2.59 to 2.73 Å, the nearest two 161° apart) and 1 Ag at 3.06 Å [2 more O at 3.07 to 3.09 Å]", "V": "6 O (2 at 1.62 to 1.70, 2 at 1.93 to 1.94 and 2 at 2.17 to 2.28 Å, the nearest two 104° apart) [VO₆ octahedron, uneven bonds, angles 75 to 104°]", "As": "4 O (1 at 1.68, 2 at 1.69 and 1 at 1.70 Å) [AsO₄ tetrahedron, angles 105 to 112°]", "O1": "2 V at 1.70 and 2.28 Å and 2 Ag at 2.23 and 2.75 Å", "O2 and O6": "1 As at 1.69 Å, 1 V at 1.93 to 1.94 Å (As–O–V 128 to 131°) and 1 Ag at 2.52 to 2.66 Å", "O3": "1 V at 1.62 Å and 2 Ag at 2.57 and 2.90 Å", "O4": "1 As at 1.70 Å, 1 V at 2.17 Å and 2 Ag at 2.30 and 2.59 Å", "O5": "1 As at 1.68 Å and 3 Ag (2 at 2.22 and 1 at 2.73 Å)"}, "shortest_distances_of_other_pairs_Å": {"V–V": 3.06, "Ag–V": 3.43}, "lowest_mixture_of_other_formulas": [{"formula": "AgV3O8", "space_group": "P2_1/m", "share_of_atoms": 0.4, "formation_energy_eV_per_atom": -2.23, "structure_is_from": "Alexandria"}, {"formula": "AgAsO3", "space_group": "R-3", "share_of_atoms": 0.333, "formation_energy_eV_per_atom": -0.987, "structure_is_from": "the Materials Project"}, {"formula": "Ag3AsO4", "space_group": "C2/c", "share_of_atoms": 0.267, "formation_energy_eV_per_atom": -0.757, "structure_is_by_analogy": true}], "energy_above_that_mixture_meV_per_atom": 1}, "structure": {"cell": {"a": 6.424, "b": 6.376, "c": 7.098, "alpha": 92.69, "beta": 115.85, "gamma": 89.47}, "sites": [["Ag", "2i", 0.1098, 0.3851, 0.2106], ["Ag", "2i", 0.3136, 0.5956, 0.6514], ["V", "2i", 0.1196, 0.08, 0.7296], ["As", "2i", 0.3461, 0.8504, 0.1906], ["O", "2i", 0.0022, 0.7952, 0.4999], ["O", "2i", 0.1653, 0.9966, 0.2579], ["O", "2i", 0.2103, 0.2685, 0.9083], ["O", "2i", 0.2259, 0.8114, 0.926], ["O", "2i", 0.3963, 0.6191, 0.3075], ["O", "2i", 0.4075, 0.0053, 0.7201]], "relaxed_in": "r²SCAN", "before_relaxation": {"source": "a calculated one from the Materials Project", "space_group": "P-1", "cell": {"a": 6.536, "b": 6.537, "c": 7.206, "alpha": 91.66, "beta": 116.09, "gamma": 90.04}, "sites": [["Ag", "2i", 0.1133, 0.3841, 0.2417], ["Ag", "2i", 0.3778, 0.6272, 0.7157], ["V", "2i", 0.1171, 0.0807, 0.7244], ["As", "2i", 0.3419, 0.8474, 0.1912], ["O", "2i", 0.0089, 0.7972, 0.5095], ["O", "2i", 0.1637, 0.9955, 0.2565], ["O", "2i", 0.2105, 0.2705, 0.9025], ["O", "2i", 0.2239, 0.812, 0.9246], ["O", "2i", 0.3911, 0.6184, 0.3126], ["O", "2i", 0.4087, 0.0104, 0.7216]]}}, "notes_on_the_results": {"notes": ["DFT reaches this structure both by itself and after a learned potential has taken the relaxation's first steps. No distortion of lower symmetry was looked for, except any that an order of spins or orbitals brings, so the crystal may be unstable against one.", "The crystal's relaxation moved far from the starting structure.", "Through its 6 O, Ag1 shares a face with 1 V, edges with 2 Ag, and corners with 2 Ag (Ag–O–Ag 76 to 100°), 3 V and 3 As. Through its 5 O, Ag2 shares a face with 1 V, edges with 2 Ag, and corners with 2 Ag (Ag–O–Ag 76 to 100°), 1 V and 4 As. Through its 6 O, V shares faces with 2 Ag, an edge with 1 V, and corners with 4 Ag and 3 As. Through its 4 O, As shares corners with 7 Ag and 3 V.", "No moments survive from a start with parallel spins.", "The band gap is indirect, from a point near k = (0.28, 0.35, 0.18) to a point near k = (−0.43, 0.1, 0.19). The least direct gap lies at the zone-boundary point k = (0.5, 0, 0). Here k is in the reciprocal axes of the conventional cell."]}, "run_times": {"relaxation_and_ground_state": ["The learned potential PET-OMat, first guess at the structure, which DFT may not use (20 atoms): 18 s on 4 vCPUs (AMD EPYC).", "r²SCAN single point, 3 runs (20 atoms): from 6 s (36 k-points, spin-polarised) to 12 s (150 k-points) on 16 vCPUs (AMD EPYC), summing to 28 s.", "r²SCAN relaxation, 2 runs (20 atoms, 11 steps): 13 s (3×3×3 k-mesh) and 23 s (36 k-points) on 16 vCPUs (AMD EPYC).", "r²SCAN single point with band energies, 3 runs (20 atoms, 36 k-points): from 5 s (bands at 45 k-points) to 17 s (bands at 106 k-points) on 16 vCPUs (AMD EPYC), summing to 37 s.", "Together these used 28 vCPU-minutes."]}}